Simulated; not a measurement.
{"formula": "TaNiIr", "space_group": "Cmcm", "property": "electric field gradients and quadrupole couplings", "method": {"name": "r²SCAN", "program": "our DFT code", "known_error": "These runs use's own PAW data, which differ from the ground state's."}, "notes": ["The gradients are for atoms at rest. Vzz is the tensor's principal value of largest size. A coupling is the size of eQVzz/h, for the isotope's tabulated quadrupole moment Q (Stone, IAEA, INDC(NDS)-0833, 2021).", "Spin–orbit coupling is left out, which can move the gradients at and beside Ta and Ir. In our tests it moved some heavy elements' by next to nothing, and Bi's in Bi₂Se₃ by over half."], "caution": "Some of these results are doubtful; see the notes after them.", "values": {"sites": {"Ta": {"Vzz_1e21_V_per_m2": 15.5, "asymmetry": 0.19, "isotope": "181Ta", "quadrupole_coupling_size_MHz": 1189, "highest_NQR_line_MHz": 254}, "Ni": {"Vzz_1e21_V_per_m2": 2.02, "asymmetry": 0.61, "isotope": "61Ni", "quadrupole_coupling_size_MHz": 7.92, "highest_NQR_line_MHz": 4.2}, "Ir": {"Vzz_1e21_V_per_m2": -10.8, "asymmetry": 0.91, "Vzz_axis": "along a", "isotope": "191Ir", "quadrupole_coupling_size_MHz": 213, "highest_NQR_line_MHz": 120}}}, "structure": {"cell": {"a": 4.196, "b": 8.645, "c": 4.864}, "sites": [["Ta", "4c", 0, 0.2817, 0.25], ["Ni", "4a", 0, 0, 0], ["Ir", "4c", 0, 0.5992, 0.25]], "relaxed_in": "r²SCAN", "starting_structure": "a calculated one from the Alexandria database"}, "ground_state": {"method": "r²SCAN", "program": "our DFT code", "energy_above_hull_meV_per_atom": 40, "magnetic_order": "none"}, "notes_on_the_results": {"notes": ["By Löwdin's projections in our DFT code, Ir's d orbitals hold 7.94 electrons, and dxy + dx²−y² − (dxz + dyz)/2 − dz² is +0.04, with z along the axis of Vzz. These counts move charge from anions to cations, so they compare only between sites with like neighbours, and to about 0.03 electron. A positive imbalance makes Vzz more positive, but uneven p orbitals, which aren't counted, often outweigh it.", "The gradient at Ir is less sure than the known error says.", "The gradient at Ni is less sure than the known error says. In our repeats of gradients over 0.3 × 10²¹ V/m² that passed our other checks, our DFT code's and VASP's sizes differed by over a quarter at 17 of 48 sites of Ni, against 4% of the sites of most other elements.", "At Ta and Ni, a coarser mesh of k-points may change the gradient by up to a quarter, or by 0.04 × 10²¹ V/m² where it is small.", "Where the asymmetry is near 1, Vzz's sign and axis say little."]}, "run_times": {"this_property": ["Our DFT code, r²SCAN single point with electric field gradients (6 atoms, 4,680 k-points): 3.5 min on 4 vCPUs (Intel Xeon).", "Our DFT code, r²SCAN single point with electric field gradients on a coarser k-mesh as a check (6 atoms, 2,160 k-points): 93 s on 4 vCPUs (Intel Xeon).", "Our DFT code, r²SCAN single point (6 atoms, 960 k-points): 39 s on 4 vCPUs (Intel Xeon).", "Together these used 23 vCPU-minutes."]}}